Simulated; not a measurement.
{"formula": "Cd3BeTe4", "space_group": "I-42m", "property": "point defect", "of": {"defect": "interstitial Cd"}, "method": {"name": "HSE06 supercell at one k-point, with the atoms held where r²SCAN+rVV10 left them after a search in PBEsol, and corrected for its size", "program": "VASP 6.6.1, with our DFT code for the band gap and the permittivities, and pydefect 0.10.1 for the correction"}, "notes": ["Charges from +2 to 0 were calculated, in a supercell of 48 atoms whose images lie 11.8 Å apart. There, at one mean-value k-point, away from Γ, VASP relaxed eight defect structures with PBEsol, and then, with r²SCAN+rVV10, the best at each charge that the defect held. A relaxation stops, often at its first step in the second functional, once it is predicted to gain under 4 meV more in the first or 8 meV in the second, and that gain is counted. One that runs out of steps may have up to 50 meV left. The size correction (after Kumagai and Oba) uses a static permittivity of 10.1 to 10.4 by axis.", "Each charge's spin was chosen at a k-point that splits degenerate levels, and in PBEsol unless another came close there, so a higher one may be the true one. Only its likeliest places were calculated, so a lower one may have been missed. Only the nearest neighbours are listed, so longer bonds may be left out.", "The remaining notes are on the crystal's structure and ground state.", "The gap in r²SCAN+rVV10 is typically 20 to 30% too narrow, by our tests.", "With spin–orbit coupling a gap in r²SCAN+rVV10 is usually too narrow, so it needn't be nearer the real one than the gap without."], "caution": "Some of these results are doubtful; see the notes after them.", "values": {"host_band_gap_eV": 2.07, "stable_charges": [2, 1, 0], "further_charges_may_be_stable": true, "transition_levels": [{"charges": "+2/+1", "above_valence_band_eV": 1.16, "below_conduction_band_eV": 0.9}, {"charges": "+1/0", "above_valence_band_eV": 1.36, "below_conduction_band_eV": 0.71}]}, "structure": {"cell": {"a": 6.305, "c": 12.496}, "sites": [["Cd", "2a", 0, 0, 0], ["Cd", "4d", 0, 0.5, 0.25], ["Be", "2b", 0, 0, 0.5], ["Te", "8i", 0.2248, 0.2248, 0.3857]], "relaxed_in": "r²SCAN+rVV10", "starting_structure": "a calculated one from the Alexandria database"}, "ground_state": {"method": "r²SCAN+rVV10", "program": "our DFT code", "energy_above_hull_meV_per_atom": 15, "magnetic_order": "none"}, "notes_on_the_results": {"notes": ["VASP then ran HSE06 on three of the defect's structures and on the perfect cell, with the atoms held. Those are the states that were stable in r²SCAN or might become so, and the hybrid hasn't tested any other charge. The valence-band top is the perfect cell's highest level, moved by r²SCAN's step from its k-point to the true top, and the gap of 2.1 eV is HSE06's by our DFT code. These values leave out spin–orbit coupling, which narrows the ground state's gap by 0.27 eV.", "As the Fermi level rises through the gap, the defect's charge goes from +2 to +1, then 0. (+2/+1) lies 1.16 eV above the valence-band top and 0.90 eV below the conduction-band bottom. (+1/0) lies 1.36 eV above the valence-band top and 0.71 eV below the conduction-band bottom. No negative state was found to be stable in the gap.", "Counting from the valence-band top, the study from r²SCAN+rVV10's energies, in the same gap, has (+2/+1) at 1.02 eV; (+1/0) at 1.26 eV.", "At a charge of +2, it has 4 Te at 2.80 Å, 2 Be at 3.20 Å and 4 Cd at 3.23 to 3.30 Å. At a charge of +1, with one unpaired electron and 33% of the atoms' spin on one Cd, it has 4 Te at 2.92 to 3.01 Å, 5 Cd at 2.93 to 3.23 Å and 1 Be at 3.43 Å. At a charge of 0, it has 5 Cd at 2.79 to 3.15 Å and 4 Te at 2.99 to 3.15 Å.", "No run was made at a negative charge, since the search stops where PBEsol shows no level of the defect's own for more electrons, so such a state isn't ruled out.", "The charge +1 is stable by only 0.10 eV, which is within this method's error, so it may not be stable at all."], "on_the_method": {"known_error": "This sort of defect wasn't checked systematically, but donors' levels deeper than 0.1 eV were 0.3 eV from measured ones on average, and anion vacancies' 0.5 eV."}}, "run_times": {"this_property": ["Our DFT code, r²SCAN single point, 2 runs (8 atoms): 8 s (36 k-points) and 11 s (147 k-points) on 4 vCPUs (AMD EPYC).", "Our DFT code, r²SCAN single point with band energies, 2 runs (8 atoms, 36 k-points): 7 s (bands at 3 k-points) and 16 s (bands at 39 k-points) on 4 vCPUs (AMD EPYC).", "Our DFT code, HSE06 single point with band energies (8 atoms, 75 k-points, bands at 2 k-points): 69 s on 16 vCPUs (AMD EPYC).", "Our DFT code, r²SCAN single point with band energies (8 atoms, 75 k-points, bands at 4 k-points): 9 s on 4 vCPUs (AMD EPYC).", "Our DFT code, r²SCAN DFPT Γ-point phonons, permittivity and Born charges with their ground state (8 atoms, 75 k-points, 6×6×6 k-mesh for the density and further k-points of its own for the field's response): 51 s on 16 vCPUs (AMD EPYC).", "pydefect, finite-size charge corrections, 9 runs: 1 to 2 s each on 4 vCPUs, summing to 17 s.", "Its runs, timed or not, include those on the perfect crystal, and the semilocal search for the defect's structures."]}}